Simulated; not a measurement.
{"formula": "Ba2(CN2)ICl", "space_group": "Cm", "property": "Bader charges", "method": {"name": "r²SCAN+rVV10, with Bader's analysis of the density", "program": "our DFT code", "known_error": "In our tests on over 100 crystals, our DFT code's and VASP's mean charges of an element differed by 0.01 e in the median, and by about 0.3 e at most, in perchlorates, where our DFT code's match a calculation with all the electrons."}, "notes": ["A Bader charge is not an oxidation state: in a salt it's usually smaller, and in an alloy it also counts how the atoms share the space.", "Our own script averages the atoms' charges, and gives any maximum of the density on a bond between two like atoms of a non-metal or metalloid to those atoms.", "The values leave out spin–orbit coupling.", "The remaining notes are on the crystal's structure and ground state.", "The gap in r²SCAN+rVV10 is typically 20 to 30% too narrow, by our tests."], "caution": "The crystal's structure or ground state is in some doubt; see the notes after the results.", "structure": {"cell": {"a": 10.032, "b": 4.619, "c": 8.652, "beta": 95.56}, "sites": [["Ba", "2a", 0, 0, 0], ["Ba", "2a", 0.3596, 0, 0.6082], ["C", "2a", 0.6756, 0, 0.8165], ["N", "2a", 0.5617, 0, 0.8588], ["N", "2a", 0.7894, 0, 0.7748], ["I", "2a", 0.3173, 0, 0.1973], ["Cl", "2a", 0.051, 0, 0.5297]], "relaxed_in": "r²SCAN+rVV10", "starting_structure": "a calculated one from the Open Quantum Materials Database"}, "values": {"mean_charges_e": {"Ba": 1.58, "C": 1.68, "N": -1.63, "I": -0.76, "Cl": -0.82}, "mean_basin_volumes_Å3": {"Ba": 27.6, "C": 7.5, "N": 19.4, "I": 55.8, "Cl": 36.4}}, "ground_state": {"method": "r²SCAN+rVV10", "program": "our DFT code", "energy_above_hull_meV_per_atom": 45, "magnetic_order": "none"}, "notes_on_the_results": {"notes": ["The basins leave out 3% of the cell, where the density is under 0.001 electrons per bohr³.", "The remaining notes are on the crystal's structure and ground state.", "The crystal's relaxation moved far from the starting structure."]}, "run_times": {"this_property": ["Our DFT code, r²SCAN+rVV10 single point with Bader charges (7 atoms, 200 k-points): 52 s on 4 vCPUs (Intel Xeon)."]}}